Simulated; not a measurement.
{"formula": "Nb3V", "space_group": "Fm-3m", "property": "plasma frequency and Fermi velocity", "method": {"name": "r²SCAN", "program": "The DFT code and BoltzTraP2 26.3.1", "known_error": "In our tests on 28 metals, its plasma frequencies missed the measured ones by 13% in the median and were mostly too high, most of all in the magnets Fe and FeSn, at 1.7 and 2.6 times the measured."}, "notes": ["BoltzTraP2 interpolated the bands from 8570 irreducible k-points. The sums over the Fermi surface are at 300 K, without spin–orbit coupling, averaged over magnetic domains. The plasma frequency is Drude's, unscreened. All electrons are taken to have one mean free path λ, which isn't calculated. Correlations that make electrons heavier are left out.", "These are the figures of the magnetic order that is given, and can change much with that order.", "The remaining notes are on the crystal's structure and ground state.", "r²SCAN can give a metal moments that are too large, or that the real one lacks, and can choose the wrong order."], "caution": "The crystal's structure or ground state is in some doubt; see the notes after the results.", "values": {"plasma_frequency_eV": 4.21, "rms_fermi_velocity_1e5_m_per_s": 3.66, "resistivity_times_mean_free_path_1e-16_ohm_m2": 11.3}, "structure": {"cell": {"a": 6.506}, "sites": [["Nb", "4a", 0, 0, 0], ["Nb", "8c", 0.25, 0.25, 0.25], ["V", "4b", 0.5, 0.5, 0.5]], "relaxed_in": "r²SCAN", "starting_structure": "a calculated one from the Open Quantum Materials Database"}, "ground_state": {"method": "r²SCAN", "program": "dft", "energy_above_hull_meV_per_atom": 57, "magnetic_order": "antiferromagnetic"}, "notes_on_the_results": {"notes": ["On their own k-mesh, these sums have 0.87 states per eV and atom at the Fermi level.", "The remaining notes are on the crystal's structure and ground state.", "In its magnetic order, a distortion strains the crystal by up to 1.1%, which is averaged out in the structure that is given."]}, "run_times": {"this_property": ["r²SCAN single point with band energies, 25 runs (8 atoms, 864 k-points, spin-polarised): from 15 s (bands at 58 k-points) to 34 s (bands at 780 k-points) on 16 vCPUs (AMD EPYC), summing to 12 min.", "BoltzTraP2, band interpolation and Boltzmann transport, 5 runs (8 atoms): from 8 s (16 bands, 58 irreducible k-points) to 83 s (18 bands, 2,891 irreducible k-points) on 4 vCPUs (AMD EPYC), summing to 2.2 min.", "BoltzTraP2, band interpolation and Boltzmann transport (8 atoms, 18 bands, 8,570 irreducible k-points): 6.6 min on 32 vCPUs (AMD EPYC).", "Together these used 6.8 vCPU-hours."]}}